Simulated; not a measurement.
{"formula": "Ag7TaS6", "space_group": "Cm", "property": "electric field gradients and quadrupole couplings", "method": {"name": "r²SCAN", "program": "dft", "known_error": "In our tests on 74 crystals, 83 quadrupole couplings of various elements lay typically 10% from the measured ones, and within 25% four times in five, though small ones can be far off."}, "notes": ["The gradients are for atoms at rest. Vzz is the tensor's principal value of largest size. A coupling is the size of eQVzz/h, for the isotope's tabulated quadrupole moment Q (Stone, IAEA, INDC(NDS)-0833, 2021). A site's number counts its element's sites in the structure's order.", "Spin–orbit coupling is left out, which can move the gradients at and beside Ta. In our tests it moved some heavy elements' by next to nothing, and Bi's in Bi₂Se₃ by over half.", "The remaining notes are on the crystal's structure and ground state.", "r²SCAN puts Cu's and Ag's filled d levels too high, so such a compound's gap is typically 0.6 to 1.1 eV too narrow, and can close."], "caution": "Some of these results are doubtful; see the notes after them.", "values": {"sites": {"Ag1": {"Vzz_1e21_V_per_m2": -6.88, "asymmetry": 0.9}, "Ag2": {"Vzz_1e21_V_per_m2": -9.42, "asymmetry": 0.7}, "Ag3": {"Vzz_1e21_V_per_m2": -13.3, "asymmetry": 0.31}, "Ag4": {"Vzz_1e21_V_per_m2": 8.13, "asymmetry": 0.85}, "Ta": {"Vzz_1e21_V_per_m2": -10.9, "asymmetry": 0.86, "isotope": "181Ta", "quadrupole_coupling_size_MHz": 836, "highest_NQR_line_MHz": 165}, "S1": {"Vzz_1e21_V_per_m2": -4.86, "asymmetry": 0.93, "Vzz_axis": "at 26° to its shortest bond (to Ta)", "isotope": "33S", "quadrupole_coupling_size_MHz": 8.16, "highest_NQR_line_MHz": 4.63}, "S2": {"Vzz_1e21_V_per_m2": -4.42, "asymmetry": 0.94, "Vzz_axis": "at 19° to its shortest bond (to Ta)", "isotope": "33S", "quadrupole_coupling_size_MHz": 7.42, "highest_NQR_line_MHz": 4.22}, "S3": {"Vzz_1e21_V_per_m2": -4.43, "asymmetry": 0.05, "Vzz_axis": "at 70° to its shortest bond (to Ag)", "isotope": "33S", "quadrupole_coupling_size_MHz": 7.44, "highest_NQR_line_MHz": 3.72}, "S4": {"Vzz_1e21_V_per_m2": -2.41, "asymmetry": 0.54, "Vzz_axis": "at 43° to its shortest bond (to Ag)", "isotope": "33S", "quadrupole_coupling_size_MHz": 4.04, "highest_NQR_line_MHz": 2.11}, "S5": {"Vzz_1e21_V_per_m2": -4.51, "asymmetry": 0.37, "Vzz_axis": "towards a neighbouring Ta", "isotope": "33S", "quadrupole_coupling_size_MHz": 7.57, "highest_NQR_line_MHz": 3.87}}}, "structure": {"cell": {"a": 13.095, "b": 7.384, "c": 7.445, "beta": 123.95}, "sites": [["Ag", "2a", 0, 0, 0], ["Ag", "4b", 0.0056, 0.2128, 0.3476], ["Ag", "4b", 0.15, 0.229, 0.8119], ["Ag", "4b", 0.2907, 0.2917, 0.6239], ["Ta", "2a", 0.52, 0, 0.0675], ["S", "2a", 0.382, 0, 0.1656], ["S", "2a", 0.4154, 0, 0.699], ["S", "2a", 0.7799, 0, 0.8889], ["S", "2a", 0.9891, 0, 0.5936], ["S", "4b", 0.1535, 0.2569, 0.2059]], "relaxed_in": "r²SCAN", "starting_structure": "a calculated one from the Alexandria database"}, "ground_state": {"method": "r²SCAN", "program": "dft", "energy_above_hull_meV_per_atom": 16, "magnetic_order": "none"}, "notes_on_the_results": {"notes": ["By Löwdin's projections, S1's p orbital along the axis of Vzz holds 1.56 electrons, and the two across it 1.57 each on average; S3's p orbital along the axis of Vzz holds 1.72 electrons, and the two across it 1.61 each on average; S5's p orbital along the axis of Vzz holds 1.54 electrons, and the two across it 1.59 each on average. These counts move charge from anions to cations, so they compare only between sites with like neighbours, and to about 0.03 electron. In our tests an imbalance of under 0.2 electron followed the gradient poorly.", "Where the asymmetry is near 1, Vzz's sign and axis say little.", "The remaining notes are on the crystal's structure and ground state.", "The crystal's relaxation began in space group P1 with 14 atoms in the primitive cell, and ended within 0.03 Å of the higher symmetry of space group Cm.", "Another structure of this formula, one from the Materials Project in space group Pc, lies 8 meV per atom below the crystal."]}, "run_times": {"this_property": ["r²SCAN single point with electric field gradients (14 atoms, 5×5×5 k-mesh): 33 s on 16 vCPUs (Intel Xeon).", "r²SCAN single point (14 atoms, 5×5×5 k-mesh): 44 s on 16 vCPUs (Intel Xeon).", "Together these used 21 vCPU-minutes."]}}